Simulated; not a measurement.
{"formula": "LaFe4Ga8", "space_group": "I4/mmm", "property": "altermagnetism and spin splitting", "method": {"name": "r²SCAN", "program": "dft", "known_error": "Its classing of a given order agreed with a second analysis for all 137 antiferromagnets in our tests, so it is as sure as the calculated order and structure."}, "notes": ["The remaining notes are on the crystal's structure and ground state.", "r²SCAN puts the magnetic metals Cr, Fe and Co too low in energy beside many of their compounds, so one that has been made can seem unstable, most of all where that element is among its competing phases.", "r²SCAN can give a metal moments that are too large, or that the real one lacks, and can choose the wrong order."], "caution": "The crystal's structure or ground state is in some doubt; see the notes after the results.", "structure": {"cell": {"a": 8.884, "c": 5.072}, "sites": [["La", "2a", 0, 0, 0], ["Fe", "8f", 0.25, 0.25, 0.25], ["Ga", "8i", 0.3449, 0, 0], ["Ga", "8j", 0.2649, 0.5, 0]], "relaxed_in": "r²SCAN", "starting_structure": "a calculated one from the Alexandria database"}, "values": {"is_altermagnet": false, "largest_spin_moment_within_a_sphere_μB": 2.41, "best_other_order_less_best_altermagnet_meV_per_magnetic_atom": -19}, "ground_state": {"method": "r²SCAN", "program": "dft", "energy_above_hull_meV_per_atom": 52, "magnetic_order": "antiferromagnetic"}, "notes_on_the_results": {"notes": ["In the calculated order, spins are parallel out to 2.54 Å, and opposed in half of the Fe–Fe pairs at 4.44 Å and in none at 5.07 Å. The real crystal's pattern can be another.", "It isn't an altermagnet, since a translation takes one spin's atoms to the other's, which makes the two spins' bands the same at every k-point. Of the orders that were searched, the best altermagnet lies 19 meV per Fe higher. That compares the best order of each sort on the structure and k-points of the search's rougher runs, and so leaves out what each gains by relaxing.", "The remaining notes are on the crystal's structure and ground state.", "In its magnetic order, a distortion strains the crystal by up to 0.3% and shifts atoms by up to 0.02 Å, which is averaged out in the structure that is given."]}}